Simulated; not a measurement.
{"formula": "Sr3Mg2Zn4", "space_group": "C2/m", "property": "optical response and colour of a metal", "method": {"name": "r²SCAN", "program": "dft", "known_error": "In our tests on 21 metals, its reflectance near 633 nm missed the measured one by 4 percentage points in the median, but by 19 to 28 in copper, TiN and AuAl₂, and in an earlier test by 38 in VN."}, "notes": ["The spectrum is that of independent particles, without local fields or spin–orbit coupling. The free electrons' damping isn't calculated, but taken as 0.1 eV. The transitions between bands are smeared by 0.1 eV, and their lifetimes, which would smooth peaks and dips, are left out.", "A reflectance is a flat surface's at normal incidence, and the colour is that of its mirror reflection in daylight. They and ε are means over polarisations. The film is free-standing and has that mean ε, and the sunlight is AM1.5G. The sphere is far smaller than the wavelength, and a value for a range is a mean over photon energy.", "The lowest plasmon is taken as the first energy at which ε₁ rises through zero with an ε₂ under 2, or under 5 if that zero is sharp. The strongest peak of energy loss can lie far higher. Over 8 eV ε₁ often grazes zero, so the plasmon can be many eV wide, and another zero could have counted. Its energy hasn't been tested against measurement."], "structure": {"cell": {"a": 12.3, "b": 4.685, "c": 9.137, "beta": 111.31}, "sites": [["Sr", "2a", 0, 0, 0], ["Sr", "4i", 0.373, 0, 0.2983], ["Mg", "4i", 0.3214, 0, 0.6495], ["Zn", "4i", 0.0794, 0, 0.431], ["Zn", "4i", 0.2653, 0, 0.935]], "relaxed_in": "r²SCAN", "starting_structure": "a calculated one from the Alexandria database"}, "values": {"unscreened_plasma_energy_of_free_electrons_eV": 3.48, "least_unscreened_plasma_energy_over_polarisations_eV": 2.52, "polarisation_of_plasmon_and_onset": "in the direction in which the crystal conducts best", "lowest_plasmon_eV": 10.42, "interband_onset_eV": null, "reflectance_percent": {"450 nm": 62, "550 nm": 72, "633 nm": 69, "650 nm": 69}, "permittivity_at_633_nm": {"ε1": -12, "ε2": 13}, "interband_ε2": {"0.5 eV": 104, "0.75 eV": 55, "1 eV": 36, "1.25 eV": 26, "1.5 eV": 17, "2 eV": 12, "3 eV": 4.2, "5 eV": 3.0}, "plasmonic_quality_−ε1/ε2_at_633_nm": 0.92, "colour_CIELAB": {"L*": 88, "a*": -4, "b*": 6, "C*": 7}, "sunlight_absorbed_by_an_opaque_piece_percent": 28, "daylight_through_a_10_nm_film_percent": 37, "width_of_hyperbolic_range_eV": 0.0, "absorption_of_a_small_sphere_in_water_um2_per_um3": {"400 to 700 nm": 33, "700 to 1350 nm": 4.5}, "mean_interband_ε2_from_800_to_2500_nm": 42}, "ground_state": {"method": "r²SCAN", "program": "dft", "energy_above_hull_meV_per_atom": 43, "magnetic_order": "none"}, "notes_on_the_results": {"notes": ["The free electrons' plasma energy is 3.48 eV (4.3 along b, 3.4 at 6° from a and 2.5 nearly perpendicular to the ab plane). The plasmon is given for light polarised in the direction in which the crystal conducts best. With the transitions between bands, the lowest plasmon lies at 10.42 eV, where that polarisation's ε₁ rises through zero and ε₂, with the free electrons' part, is 0.40.", "For light polarised in the direction in which the crystal conducts best, the ε₂ of the transitions between bands is already over 1 at 0.3 eV, the lowest energy that is looked at, so no onset is given. A clear window, in which it stays under 1 just above the plasmon, is looked for only where the plasmon lies under 5 eV.", "At 633 nm, depending on the polarisation, the reflectance runs from 66 to 72%, a contrast of 6 points.", "The absorption of a small sphere of it in water has no strong, clear peak between 0.5 and 5 eV, but rises to 130 μm² per μm³ by 5 eV. The sphere's plasmon needs ε₁ near −3.5 and a small ε₂."]}, "run_times": {"this_property": ["r²SCAN single point with independent-particle optics (9 atoms, 240 k-points, 120-point k-mesh for the optics, 133 bands, k·p interpolation between the k-points): 2.2 min on 4 vCPUs (AMD EPYC)."]}}